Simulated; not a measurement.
{"formula": "Mn2Fe21B6", "space_group": "Fm-3m", "property": "electric field gradients and quadrupole couplings", "method": {"name": "r²SCAN", "program": "dft", "known_error": "In our tests on 74 crystals, none a known magnet or with a U, 83 quadrupole couplings lay typically 10% from the measured ones, but small ones can be far off, and in four salts with nearly degenerate d orbitals Fe's Mössbauer splittings were mostly 1.6 to 3 times too large."}, "notes": ["The gradients are for atoms at rest. Vzz is the tensor's principal value of largest size. A coupling is the size of eQVzz/h, for the isotope's tabulated quadrupole moment Q (Stone, IAEA, INDC(NDS)-0833, 2021). A site's number counts its element's sites in the structure's order.", "The gradients are those of the magnetic state, whose order, uneven filling of the orbitals or slight distortion can give a site a gradient or an asymmetry that the structure's symmetry forbids. Where it makes a site's atoms differ, the largest is given. An NQR line leaves out the hyperfine field of that order, which would split it.", "The remaining notes are on the crystal's structure and ground state.", "r²SCAN puts the magnetic metals Cr, Fe and Co too low in energy beside many of their compounds, so one that has been made can seem unstable, most of all where that element is among its competing phases.", "r²SCAN can give a metal moments that are too large, or that the real one lacks, and can choose the wrong order."], "caution": "Some of these results are doubtful; see the notes after them.", "structure": {"cell": {"a": 10.677}, "sites": [["Mn", "8c", 0.25, 0.25, 0.25], ["Fe", "4a", 0, 0, 0], ["Fe", "32f", 0.3841, 0.3841, 0.3841], ["Fe", "48h", 0, 0.1715, 0.1715], ["B", "24e", 0.2755, 0, 0]], "relaxed_in": "r²SCAN", "starting_structure": "a calculated one from the Alexandria database"}, "values": {"sites": {"Mn": {"Vzz_1e21_V_per_m2": 0.0}, "Fe1": {"Vzz_1e21_V_per_m2": 0.0}, "Fe2": {"Vzz_1e21_V_per_m2": 5.42, "asymmetry": 0.0}, "Fe3": {"Vzz_1e21_V_per_m2": 3.54, "asymmetry": 0.36}, "B": {"Vzz_1e21_V_per_m2": 0.46, "asymmetry": 0.0, "Vzz_axis": "along ⟨100⟩", "isotope": "11B", "quadrupole_coupling_size_MHz": 0.449, "highest_NQR_line_MHz": 0.225}}}, "ground_state": {"method": "r²SCAN", "program": "dft", "energy_above_hull_meV_per_atom": 52, "magnetic_order": "ferrimagnetic", "kind_of_order_is_decided_in_this_method": false}, "notes_on_the_results": {"notes": ["Among the atoms of B, Vzz lies along 3 different directions.", "By Löwdin's projections, B's p orbital along the axis of Vzz holds 0.98 electrons, and the two across it 1.04 each on average. These counts move charge from anions to cations, so they compare only between sites with like neighbours, and to about 0.03 electron. In our tests an imbalance of under 0.2 electron followed the gradient poorly.", "At Fe2 and Fe3, a coarser mesh of k-points may change the gradient by up to a quarter, or by 0.04 × 10²¹ V/m² where it is small.", "The remaining notes are on the crystal's structure and ground state.", "The magnetic order is undecided, since the lowest states are too close to rank with confidence."]}, "run_times": {"this_property": ["r²SCAN single point with electric field gradients, 2 runs (29 atoms, spin-polarised): 34 s (6×6×6 k-mesh) and 46 s (7×7×7 k-mesh) on 16 vCPUs (AMD EPYC).", "r²SCAN single point (29 atoms, 7×7×7 k-mesh, spin-polarised): 57 s on 16 vCPUs (AMD EPYC).", "Together these used 37 vCPU-minutes."]}}